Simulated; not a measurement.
{"formula": "GeAs4Se7", "space_group": "P-3m1", "property": "Seebeck coefficient against doping and temperature", "of": {"carriers": "holes"}, "method": {"name": "Boltzmann equation at a constant relaxation time, on HSE06's bands with spin–orbit coupling, as our own script fitted them to its levels and r²SCAN's", "program": "The DFT code and BoltzTraP2 26.3.1", "known_error": "In our tests on 16 doped crystals with gaps under 1 eV in r²SCAN, it missed 66 measured coefficients by 20 μV/K in the median, and nine in ten by under 70. Our checks add no k-points between the lines that a note describes, so a value can occasionally be off by several times what they show, above all where many bands cross near an edge, as in a supercell."}, "notes": ["Each mass is that of one parabolic band with as many holes and the same conductivity or Seebeck coefficient. Those are of the holes alone, and count the undoped crystal's own among them.", "The values without an axis are for grains of all orientations side by side.", "While one sign of carrier conducts, the coefficient depends on how the relaxation time changes with energy, and not on its length. The second set of values has scattering in proportion to the density of states, which in doped crystals missed measurements by more, nearly always falling short, and sometimes had the wrong sign.", "The highest power factor is sought among the dopings of 10¹⁷ to 10²¹ per cm³ that give the coefficient the carriers' own sign, and leave the Fermi level within 0.5 eV of the gap.", "Doping only moves the Fermi level in the static crystal's bands, which is crude at 10²¹ per cm³. Phonon drag and polarons are left out, and whether the crystal can be so doped or so heated isn't calculated."], "caution": "Some of these results are doubtful; see the notes after them.", "structure": {"cell": {"a": 3.799, "c": 21.958}, "sites": [["Ge", "1a", 0, 0, 0], ["As", "2d", "1/3", "2/3", 0.1562], ["As", "2d", "1/3", "2/3", 0.4207], ["Se", "1b", 0, 0, 0.5], ["Se", "2c", 0, 0, 0.2211], ["Se", "2d", "1/3", "2/3", 0.6451], ["Se", "2d", "1/3", "2/3", 0.9245]], "relaxed_in": "r²SCAN+rVV10", "starting_structure": "a calculated one from the Alexandria database"}, "values": {"net_doping_per_cm3": [1e+18, 1e+19, 1e+20, 1e+21], "seebeck_coefficient_microvolt_per_K": {"300 K": [593, 395, 203, 41], "600 K": [619, 465, 269, 86], "900 K": [-32, 423, 312, 129]}, "seebeck_coefficient_with_scattering_by_density_of_states_microvolt_per_K": {"300 K": [551, 354, 163, 26], "600 K": [76, 423, 237, 79], "900 K": [-346, -99, 271, 109]}, "seebeck_coefficient_by_axis_microvolt_per_K": {"a": {"300 K": [582, 385, 193, 48], "600 K": [605, 464, 269, 96], "900 K": [-90, 408, 318, 140]}, "c": {"300 K": [635, 437, 237, 24], "600 K": [664, 469, 269, 56], "900 K": [416, 477, 293, 89]}}, "conductivity_over_relaxation_time_1e18_per_ohm_m_s": {"300 K": [0.044, 0.44, 4.2, 27], "600 K": [0.035, 0.33, 3.2, 23], "900 K": [0.16, 0.3, 2.6, 21]}, "conductivity_over_relaxation_time_by_axis_1e18_per_ohm_m_s": {"a": {"300 K": [0.053, 0.52, 4.9, 29], "600 K": [0.04, 0.38, 3.6, 26], "900 K": [0.21, 0.35, 3.0, 25]}, "c": {"300 K": [0.027, 0.27, 2.9, 23], "600 K": [0.025, 0.25, 2.4, 17], "900 K": [0.056, 0.2, 1.9, 14]}}, "undoped_seebeck_coefficient_microvolt_per_K": {"600 K": -223, "900 K": -142}, "undoped_seebeck_coefficient_with_scattering_by_density_of_states_microvolt_per_K": {"600 K": -527, "900 K": -338}, "undoped_seebeck_coefficient_by_axis_microvolt_per_K": {"a": {"600 K": -293, "900 K": -189}, "c": {"600 K": 600, "900 K": 334}}, "undoped_conductivity_over_relaxation_time_1e18_per_ohm_m_s": {"600 K": 0.014, "900 K": 0.17}, "undoped_conductivity_over_relaxation_time_by_axis_1e18_per_ohm_m_s": {"a": {"600 K": 0.019, "900 K": 0.24}, "c": {"600 K": 0.0032, "900 K": 0.047}}, "undoped_carriers_of_each_sign_per_cm3": {"600 K": 1.1e+17, "900 K": 1.9e+18}, "fermi_level_below_the_valence_band_top_eV": {"300 K": [-0.12, -0.06, 0.01, 0.13], "600 K": [-0.29, -0.17, -0.05, 0.12], "900 K": [-0.42, -0.31, -0.13, 0.1]}, "conductivity_mass_in_electron_masses": {"300 K": [0.64, 0.64, 0.67, 1.0], "600 K": [0.84, 0.84, 0.87, 1.2], "900 K": [1.0, 1.0, 1.1, 1.3]}, "seebeck_mass_in_electron_masses": {"300 K": [2.2, 2.2, 2.1, 1.4], "600 K": [1.9, 1.9, 1.8, 1.5], "900 K": [1.8, 1.8, 1.7, 1.7]}, "highest_power_factor_over_relaxation_time_1e10_W_per_m_K2_s": {"300 K": 18, "600 K": 28, "900 K": 38}, "doping_at_that_power_factor_per_cm3": {"300 K": 2e+20, "600 K": 3e+20, "900 K": 5e+20}, "seebeck_coefficient_at_that_power_factor_microvolt_per_K": {"300 K": 164, "600 K": 182, "900 K": 180}, "gap_of_these_bands_eV": 0.66}, "ground_state": {"method": "r²SCAN+rVV10", "program": "dft", "energy_above_hull_meV_per_atom": 59, "magnetic_order": "none"}, "notes_on_the_results": {"notes": ["The bands are r²SCAN's, corrected by a fit to HSE06's own levels at 35 k-points. Near the edges the fit misses a point that is left out of it by about 5 meV, on average.", "The bands have a gap of 0.66 eV, against a gap of 0.47 eV in r²SCAN with spin–orbit coupling.", "The sums count the calculated bands' states within 1.2 eV of the band edges, with BoltzTraP2's limit on the Fermi function's argument (fd._FD_XMAX) set to 60. For the second set, our script finds the mean squared velocity at each energy in bins of 0.005 meV, on up to eight randomly shifted k-meshes.", "BoltzTraP2 interpolated the bands from 753 k-points that symmetry leaves distinct, and misses further points near the edges by about 2 meV. The crystal's lattice planes lie up to 22.0 Å apart, so each k-point near a band edge was put on a line of 16 across the zone, at right angles to those planes. As a check, the sums were repeated with lines of half as many, and with a Fourier series that is smoother from one line to the next, each time with other random shifts. That changes the given tables of Seebeck coefficients and conductivities by 4% or less, with a coefficient's size taken as at least 86 μV/K and at most 500.", "The undoped crystal's own electrons and holes change the coefficient by 10 μV/K or more up to 10¹⁸ per cm³ at 600 K and up to 10¹⁹ at 900 K, and the second set's often at heavier doping and lower temperature too. Those values, of which some even have their sign reversed, hang on the gap, and on giving electrons and holes the same relaxation time.", "The undoped values hang on the gap, and the coefficient above all on the assumption that electrons and holes have the same relaxation time. At 300 K so few carriers cross the gap that they aren't given.", "The remaining notes are on the crystal's structure and ground state.", "At its size, the gap in r²SCAN+rVV10 is typically 20 to 40% too narrow, by our tests, and can be under half the real one."]}, "run_times": {"this_property": ["r²SCAN single point, 2 runs (12 atoms): 8 s (36 k-points) and 18 s (200 k-points) on 4 vCPUs (Intel Xeon).", "r²SCAN single point with band energies, 2 runs (12 atoms, 144 k-points): 16 s (bands at 60 k-points) and 30 s (bands at 15 k-points) on 4 vCPUs.", "r²SCAN+SOC single point with band energies, 15 runs (12 atoms, 144 k-points): from 10 s (bands at 7 k-points) to 95 s (bands at 72 k-points) on 16 vCPUs, summing to 11 min.", "Gaussian-process model of a hybrid's correction to the bands, 3 runs: 1 to 2 s each on 4 vCPUs (Intel Xeon), summing to 4 s.", "HSE06+SOC single point with band energies, 5 runs (12 atoms, 25 k-points, bands at 6 k-points, light settings): 57 to 69 s each on 32 vCPUs (AMD EPYC), summing to 5.2 min.", "BoltzTraP2, band interpolation and Boltzmann transport, 3 runs (12 atoms, 12 bands): from 13 s (381 irreducible k-points) to 73 s (753 irreducible k-points) on 4 vCPUs (AMD EPYC), summing to 2.2 min.", "Together these used 5.9 vCPU-hours."]}}